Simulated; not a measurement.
{"formula": "MgAl2Se4", "space_group": "R-3m", "property": "refractive index and optical absorption", "method": {"name": "r²SCAN+rVV10 by independent particles, moved to HSE06's gap, without excitons, local fields, phonons or spin–orbit coupling", "program": "dft", "known_error": "In our tests on 54 crystals with direct gaps over 1.2 eV, it missed the refractive index measured below the gap by 3% on average, while Abbe numbers were about a quarter too high, and absorption near the edge was often only half the measured."}, "notes": ["Local fields would lower the index and the absorption most for light polarised perpendicular to its layers. In our tests on four layered semiconductors, that index less the one within the layers was 0.2 to 0.6 too high, so a large birefringence may be half the real one, and a small one many times too small or of the wrong sign.", "The onsets share the error of HSE06's gap. In our tests on 150 semiconductors to which it gave 1 to 4 eV, HSE06 missed the measured gap by 0.3 eV on average, and was up to about 1 eV too narrow in ionic ones.", "The remaining notes are on the crystal's structure and ground state.", "The gap in r²SCAN+rVV10 is typically 20 to 30% too narrow, by our tests."], "caution": "Some of these results are doubtful; see the notes after them.", "structure": {"cell": {"a": 3.875, "c": 38.686}, "sites": [["Mg", "3a", 0, 0, 0], ["Al", "6c", 0, 0, 0.2372], ["Se", "6c", 0, 0, 0.1234], ["Se", "6c", 0, 0, 0.2962]], "relaxed_in": "r²SCAN+rVV10", "starting_structure": "a calculated one from the Materials Project"}, "values": {"refractive_index_at_long_wavelengths": 2.35, "electronic_permittivity": 5.51, "refractive_index_at_589_nm": 2.48, "refractive_index_at_589_nm_by_polarisation": {"across c": 2.45, "along c": 2.53}, "birefringence_at_long_wavelengths": 0.081, "birefringence_at_589_nm": 0.079, "abbe_number": null, "onset_of_direct_absorption_at_1_per_μm_eV": 3.17, "onset_above_band_gap_eV": 1.08, "onset_of_direct_absorption_at_10_per_μm_eV": 4.19, "direct_absorption_at_589_nm_per_μm": 0.13, "efficiency_of_an_ideal_solar_cell_0.5_μm_thick_by_direct_absorption_percent": 8.0}, "ground_state": {"method": "r²SCAN+rVV10", "program": "dft", "energy_above_hull_meV_per_atom": 23, "magnetic_order": "none"}, "notes_on_the_results": {"notes": ["Every transition is moved up by 0.34 eV, which makes the least direct gap 2.09 eV, as in HSE06. That is also its band gap.", "The transition across r²SCAN+rVV10's least direct gap, at Γ, is weak: its Kane energy 2|p|²/m is 0.78 eV, as a mean over polarisations (1.2 across c and 0.00 along c). That is summed over the 2 transitions within about 0.03 eV of the lowest. The first transition at that point whose mean Kane energy is 1 eV or more lies 1.22 eV higher.", "Direct absorption that is under 1 per μm, but can still matter in a thick piece, begins at the least direct gap of 2.09 eV.", "Some polarisation reaches 1 per μm at 2.91 eV, and at 3.32 eV all of them do, a spread of 0.42 eV. By axis, it is first reached at 2.91 eV across c and 3.32 eV along c.", "Up to 9 eV, the mean ε₂, smoothed, has peaks of 15 at 6.0 eV and 10 at 7.2 eV.", "Light of 589 nm lies above the direct gap, so the index there is the real part of a complex one, which we haven't tested and which can change fast with the wavelength. The mean index rises by 0.0827 from 656 to 486 nm, for an Abbe number of 17.9, which doesn't count, since the crystal absorbs at or near those wavelengths.", "Sunlight (AM1.5G) offers 12.7 mA/cm² above the band gap of 2.09 eV, of which a film 500 nm thick on a mirror, with no reflection at its front, absorbs 4.9. With only the radiative loss of a perfect absorber with that gap, a film's efficiency would be 8.0%.", "Spin–orbit coupling, which is left out, narrows the least direct gap by 0.15 eV, and may move the onsets by as much.", "The remaining notes are on the crystal's structure and ground state.", "The crystal lies 23 meV per atom above another structure of this formula, one built by analogy with a form of ZnAl₂Se₄, in space group I-4."]}, "run_times": {"this_property": ["HSE06 single point with band energies (7 atoms, 64 k-points, bands at 2 k-points): 18 s on 16 vCPUs (AMD EPYC).", "r²SCAN+rVV10 single point with independent-particle optics, 2 runs (7 atoms, 98 k-points): 7 s (1 k-point for the optics, 13 empty bands) and 96 s (32 empty bands) on 4 vCPUs (AMD EPYC).", "Together these used 12 vCPU-minutes."]}}